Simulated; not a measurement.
{"series": "A film of tetragonal (P4mm) PbTiO₃ (001), 17 cation planes thick, at the polar bulk's lattice, between Pt(001) electrodes", "what_changes": "the film's endings", "about": "These values are gathered from the members' own records, and the series may have further members that aren't given here. A pair of members is compared in the methods that have both. The methods disagree on it if two put it in opposite orders, each by more than any stated margin, and it's otherwise too close to tell if one is within that margin. Signs are counted likewise. A percentage is null where the mean size is within the margin. Agreement between methods doesn't show that they're right.", "quantities": [{"quantity": "the electron barrier at the top electrode, with the polarisation pointing towards it, with HSE06's band edges, in eV", "methods_and_checks": ["Each is a shorted, periodic stack at 0 K, relaxed in r²SCAN+rVV10 in VASP from one domain, with interfaces that the learned potential PET-MAD proposed. The other methods are single points on that structure. The electrodes are strained onto the film, by amounts and in cells that can differ between members. An alloy is one ordered arrangement. A stack with an electrode of pure Fe, Co or Ni has collinear spin, and any other has no spin, even if it's magnetic. A barrier is the distance from the Fermi level to the film's band edge, extrapolated to its outermost cations along the straight line of the electrostatic potential at its middle's atoms, whose slope is the field. In a polar (001) fluorite that line is fitted with a tail from each face, which falls to 31% a plane, so its field is the one that the middle would have without the faces' distortions. The values with HSE06's edges are r²SCAN+rVV10's, moved by HSE06's shift of the edge in the film's bulk, so for one bulk their changes are r²SCAN+rVV10's own. These ideal interfaces miss our marks against measured ones, which are rough, oxidised and full of defects. Our 52 barriers with HSE06's edges are a mean of 0.6 eV (28%) off, counting three that we couldn't calculate as wholly wrong, and their changes between electrodes 0.47 eV (94%), with 71% of signs right. In GaN the Fermi level always came out too near the valence band, by up to 1.2 eV. In our own tests, HSE06 in the whole stack differed from its edges alone by a mean of 0.15 eV, and by up to 0.7 (25%). An electrode twice as thick moved two stacks' barriers by up to 0.07 eV (3%), and Quantum ESPRESSO matched VASP's PBEsol barriers to a mean of 0.01 eV (under 1%). Faces of nearly the same energy can have very different barriers, and the search can miss a lower one. Between HfO₂, Hf₀.₅Zr₀.₅O₂ and ZrO₂ on one electrode, beyond the usual shift between those films, 30% of the barriers differed by over 0.25 eV (14% of their mean), and the worst by 2.5 eV, which can reverse the change on switching. So such a difference may come from the face that was found, and not from the film or electrode."], "members": [{"member": "ending in PbO", "HSE06's edges on r²SCAN+rVV10's line-up": 1.43}, {"member": "ending in TiO₂", "note": "It has doubts on a band edge that may pin a lower method.", "HSE06's edges on r²SCAN+rVV10's line-up": 0.86}]}, {"quantity": "the electron barrier at the top electrode, with the polarisation pointing towards it, in eV", "methods_and_checks": ["Each is a shorted, periodic stack at 0 K, relaxed in r²SCAN+rVV10 in VASP from one domain, with interfaces that the learned potential PET-MAD proposed. The other methods are single points on that structure. The electrodes are strained onto the film, by amounts and in cells that can differ between members. An alloy is one ordered arrangement. A stack with an electrode of pure Fe, Co or Ni has collinear spin, and any other has no spin, even if it's magnetic. A barrier is the distance from the Fermi level to the film's band edge, extrapolated to its outermost cations along the straight line of the electrostatic potential at its middle's atoms, whose slope is the field. In a polar (001) fluorite that line is fitted with a tail from each face, which falls to 31% a plane, so its field is the one that the middle would have without the faces' distortions. These ideal interfaces miss our marks against measured ones, which are rough, oxidised and full of defects. Our 52 barriers with HSE06's edges are a mean of 0.6 eV (28%) off, counting three that we couldn't calculate as wholly wrong, and their changes between electrodes 0.47 eV (94%), with 71% of signs right. In GaN the Fermi level always came out too near the valence band, by up to 1.2 eV. In our own tests, HSE06 in the whole stack differed from its edges alone by a mean of 0.15 eV, and by up to 0.7 (25%). An electrode twice as thick moved two stacks' barriers by up to 0.07 eV (3%), and Quantum ESPRESSO matched VASP's PBEsol barriers to a mean of 0.01 eV (under 1%). Faces of nearly the same energy can have very different barriers, and the search can miss a lower one. Between HfO₂, Hf₀.₅Zr₀.₅O₂ and ZrO₂ on one electrode, beyond the usual shift between those films, 30% of the barriers differed by over 0.25 eV (14% of their mean), and the worst by 2.5 eV, which can reverse the change on switching. So such a difference may come from the face that was found, and not from the film or electrode."], "members": [{"member": "ending in PbO", "r²SCAN+rVV10": 0.91, "PBEsol": 0.72, "LDA": 0.65, "RPBE": 0.74, "TASK": 1.09}, {"member": "ending in TiO₂", "note": "It has doubts on a band edge that may pin a lower method.", "r²SCAN+rVV10": 0.33, "PBEsol": 0.16, "LDA": 0.11, "RPBE": 0.2, "TASK": 0.48}], "agreement": {"margin": 0.05, "all methods": {"on_each_member's_sign": {"agree": 2, "disagree": 0}, "on_each_pair's_order": {"agree": 1, "disagree": 0}}, "PBEsol against r²SCAN+rVV10": {"on_each_member's_sign": {"agree": 2, "disagree": 0}, "on_each_pair's_order": {"agree": 1, "disagree": 0}, "mean_difference": -0.18, "mean_absolute_difference_as_percent_of_the_mean_size": 29.0, "mean_absolute_difference_in_changes_between_members_as_percent_of_their_mean_size": 3.4}, "LDA against r²SCAN+rVV10": {"on_each_member's_sign": {"agree": 2, "disagree": 0}, "on_each_pair's_order": {"agree": 1, "disagree": 0}, "mean_difference": -0.24, "mean_absolute_difference_as_percent_of_the_mean_size": 38.7, "mean_absolute_difference_in_changes_between_members_as_percent_of_their_mean_size": 6.9}, "RPBE against r²SCAN+rVV10": {"on_each_member's_sign": {"agree": 2, "disagree": 0}, "on_each_pair's_order": {"agree": 1, "disagree": 0}, "mean_difference": -0.15, "mean_absolute_difference_as_percent_of_the_mean_size": 24.2, "mean_absolute_difference_in_changes_between_members_as_percent_of_their_mean_size": 6.9}, "TASK against r²SCAN+rVV10": {"on_each_member's_sign": {"agree": 2, "disagree": 0}, "on_each_pair's_order": {"agree": 1, "disagree": 0}, "mean_difference": 0.165, "mean_absolute_difference_as_percent_of_the_mean_size": 26.6, "mean_absolute_difference_in_changes_between_members_as_percent_of_their_mean_size": 5.2}}}, {"quantity": "the electron barrier at the top electrode, with the polarisation pointing away from it, with HSE06's band edges, in eV", "methods_and_checks": ["Each is a shorted, periodic stack at 0 K, relaxed in r²SCAN+rVV10 in VASP from one domain, with interfaces that the learned potential PET-MAD proposed. The other methods are single points on that structure. The electrodes are strained onto the film, by amounts and in cells that can differ between members. An alloy is one ordered arrangement. A stack with an electrode of pure Fe, Co or Ni has collinear spin, and any other has no spin, even if it's magnetic. A barrier is the distance from the Fermi level to the film's band edge, extrapolated to its outermost cations along the straight line of the electrostatic potential at its middle's atoms, whose slope is the field. In a polar (001) fluorite that line is fitted with a tail from each face, which falls to 31% a plane, so its field is the one that the middle would have without the faces' distortions. The values with HSE06's edges are r²SCAN+rVV10's, moved by HSE06's shift of the edge in the film's bulk, so for one bulk their changes are r²SCAN+rVV10's own. These ideal interfaces miss our marks against measured ones, which are rough, oxidised and full of defects. Our 52 barriers with HSE06's edges are a mean of 0.6 eV (28%) off, counting three that we couldn't calculate as wholly wrong, and their changes between electrodes 0.47 eV (94%), with 71% of signs right. In GaN the Fermi level always came out too near the valence band, by up to 1.2 eV. In our own tests, HSE06 in the whole stack differed from its edges alone by a mean of 0.15 eV, and by up to 0.7 (25%). An electrode twice as thick moved two stacks' barriers by up to 0.07 eV (3%), and Quantum ESPRESSO matched VASP's PBEsol barriers to a mean of 0.01 eV (under 1%). Faces of nearly the same energy can have very different barriers, and the search can miss a lower one. Between HfO₂, Hf₀.₅Zr₀.₅O₂ and ZrO₂ on one electrode, beyond the usual shift between those films, 30% of the barriers differed by over 0.25 eV (14% of their mean), and the worst by 2.5 eV, which can reverse the change on switching. So such a difference may come from the face that was found, and not from the film or electrode."], "members": [{"member": "ending in PbO", "HSE06's edges on r²SCAN+rVV10's line-up": 1.83}, {"member": "ending in TiO₂", "note": "It has doubts on a band edge that may pin a lower method.", "HSE06's edges on r²SCAN+rVV10's line-up": 1.35}]}, {"quantity": "the electron barrier at the top electrode, with the polarisation pointing away from it, in eV", "methods_and_checks": ["Each is a shorted, periodic stack at 0 K, relaxed in r²SCAN+rVV10 in VASP from one domain, with interfaces that the learned potential PET-MAD proposed. The other methods are single points on that structure. The electrodes are strained onto the film, by amounts and in cells that can differ between members. An alloy is one ordered arrangement. A stack with an electrode of pure Fe, Co or Ni has collinear spin, and any other has no spin, even if it's magnetic. A barrier is the distance from the Fermi level to the film's band edge, extrapolated to its outermost cations along the straight line of the electrostatic potential at its middle's atoms, whose slope is the field. In a polar (001) fluorite that line is fitted with a tail from each face, which falls to 31% a plane, so its field is the one that the middle would have without the faces' distortions. These ideal interfaces miss our marks against measured ones, which are rough, oxidised and full of defects. Our 52 barriers with HSE06's edges are a mean of 0.6 eV (28%) off, counting three that we couldn't calculate as wholly wrong, and their changes between electrodes 0.47 eV (94%), with 71% of signs right. In GaN the Fermi level always came out too near the valence band, by up to 1.2 eV. In our own tests, HSE06 in the whole stack differed from its edges alone by a mean of 0.15 eV, and by up to 0.7 (25%). An electrode twice as thick moved two stacks' barriers by up to 0.07 eV (3%), and Quantum ESPRESSO matched VASP's PBEsol barriers to a mean of 0.01 eV (under 1%). Faces of nearly the same energy can have very different barriers, and the search can miss a lower one. Between HfO₂, Hf₀.₅Zr₀.₅O₂ and ZrO₂ on one electrode, beyond the usual shift between those films, 30% of the barriers differed by over 0.25 eV (14% of their mean), and the worst by 2.5 eV, which can reverse the change on switching. So such a difference may come from the face that was found, and not from the film or electrode."], "members": [{"member": "ending in PbO", "r²SCAN+rVV10": 1.31, "PBEsol": 1.09, "LDA": 1.05, "RPBE": 1.14, "TASK": 1.6}, {"member": "ending in TiO₂", "note": "It has doubts on a band edge that may pin a lower method.", "r²SCAN+rVV10": 0.82, "PBEsol": 0.64, "LDA": 0.59, "RPBE": 0.68, "TASK": 1.04}], "agreement": {"margin": 0.05, "all methods": {"on_each_member's_sign": {"agree": 2, "disagree": 0}, "on_each_pair's_order": {"agree": 1, "disagree": 0}}, "PBEsol against r²SCAN+rVV10": {"on_each_member's_sign": {"agree": 2, "disagree": 0}, "on_each_pair's_order": {"agree": 1, "disagree": 0}, "mean_difference": -0.2, "mean_absolute_difference_as_percent_of_the_mean_size": 18.8, "mean_absolute_difference_in_changes_between_members_as_percent_of_their_mean_size": 8.2}, "LDA against r²SCAN+rVV10": {"on_each_member's_sign": {"agree": 2, "disagree": 0}, "on_each_pair's_order": {"agree": 1, "disagree": 0}, "mean_difference": -0.245, "mean_absolute_difference_as_percent_of_the_mean_size": 23.0, "mean_absolute_difference_in_changes_between_members_as_percent_of_their_mean_size": 6.1}, "RPBE against r²SCAN+rVV10": {"on_each_member's_sign": {"agree": 2, "disagree": 0}, "on_each_pair's_order": {"agree": 1, "disagree": 0}, "mean_difference": -0.155, "mean_absolute_difference_as_percent_of_the_mean_size": 14.6, "mean_absolute_difference_in_changes_between_members_as_percent_of_their_mean_size": 6.1}, "TASK against r²SCAN+rVV10": {"on_each_member's_sign": {"agree": 2, "disagree": 0}, "on_each_pair's_order": {"agree": 1, "disagree": 0}, "mean_difference": 0.255, "mean_absolute_difference_as_percent_of_the_mean_size": 23.9, "mean_absolute_difference_in_changes_between_members_as_percent_of_their_mean_size": 14.3}}}, {"quantity": "the upward polarisation in the film's middle, as a share of the bulk's at the same strain, after relaxing from the upward state", "methods_and_checks": ["Each is a shorted, periodic stack at 0 K, relaxed in r²SCAN+rVV10 in VASP from one domain, with interfaces that the learned potential PET-MAD proposed. The other methods are single points on that structure. The electrodes are strained onto the film, by amounts and in cells that can differ between members. An alloy is one ordered arrangement. A stack with an electrode of pure Fe, Co or Ni has collinear spin, and any other has no spin, even if it's magnetic. The barriers' changes on switching also miss our mark. Eight are a mean of 0.7 eV (130%) from measured ones, which is worse than guessing no change. SrRuO₃'s screening length on BaTiO₃ is 2.1 and 3.4 times two measured ones. An electrode twice as thick moved two stacks' changes by 0.05 eV (14 and 10%). Faces of nearly the same energy can have very different barriers, and the search can miss a lower one. Between HfO₂, Hf₀.₅Zr₀.₅O₂ and ZrO₂ on one electrode, beyond the usual shift between those films, 30% of the barriers differed by over 0.25 eV (14% of their mean), and the worst by 2.5 eV, which can reverse the change on switching. So such a difference may come from the face that was found, and not from the film or electrode."], "members": [{"member": "ending in PbO", "r²SCAN+rVV10": 0.97}, {"member": "ending in TiO₂", "note": "It has doubts on a band edge that may pin a lower method.", "r²SCAN+rVV10": 0.93}]}, {"quantity": "the top electrode's electron barrier with the polarisation pointing away from it, less that with it pointing towards it, in eV", "methods_and_checks": ["Each is a shorted, periodic stack at 0 K, relaxed in r²SCAN+rVV10 in VASP from one domain, with interfaces that the learned potential PET-MAD proposed. The other methods are single points on that structure. The electrodes are strained onto the film, by amounts and in cells that can differ between members. An alloy is one ordered arrangement. A stack with an electrode of pure Fe, Co or Ni has collinear spin, and any other has no spin, even if it's magnetic. A barrier is the distance from the Fermi level to the film's band edge, extrapolated to its outermost cations along the straight line of the electrostatic potential at its middle's atoms, whose slope is the field. In a polar (001) fluorite that line is fitted with a tail from each face, which falls to 31% a plane, so its field is the one that the middle would have without the faces' distortions. A cubic electrode on a perovskite starts from one registry in both polarities, and otherwise each polarity has its own lowest interfaces. A change in their bonding can outweigh the imperfect screening, and reverse the sign. The barriers' changes on switching also miss our mark. Eight are a mean of 0.7 eV (130%) from measured ones, which is worse than guessing no change. SrRuO₃'s screening length on BaTiO₃ is 2.1 and 3.4 times two measured ones. An electrode twice as thick moved two stacks' changes by 0.05 eV (14 and 10%). Faces of nearly the same energy can have very different barriers, and the search can miss a lower one. Between HfO₂, Hf₀.₅Zr₀.₅O₂ and ZrO₂ on one electrode, beyond the usual shift between those films, 30% of the barriers differed by over 0.25 eV (14% of their mean), and the worst by 2.5 eV, which can reverse the change on switching. So such a difference may come from the face that was found, and not from the film or electrode."], "members": [{"member": "ending in PbO", "r²SCAN+rVV10": 0.4, "PBEsol": 0.37, "LDA": 0.39, "RPBE": 0.4, "TASK": 0.51}, {"member": "ending in TiO₂", "note": "It has doubts on a band edge that may pin a lower method.", "r²SCAN+rVV10": 0.49, "PBEsol": 0.48, "LDA": 0.48, "RPBE": 0.48, "TASK": 0.56}], "agreement": {"margin": 0.05, "all methods": {"on_each_member's_sign": {"agree": 2, "disagree": 0}, "on_each_pair's_order": {"agree": 0, "disagree": 0, "too_close_to_tell": 1}}, "PBEsol against r²SCAN+rVV10": {"on_each_member's_sign": {"agree": 2, "disagree": 0}, "on_each_pair's_order": {"agree": 1, "disagree": 0}, "mean_difference": -0.02, "mean_absolute_difference_as_percent_of_the_mean_size": 4.5, "mean_absolute_difference_in_changes_between_members_as_percent_of_their_mean_size": 22.2}, "LDA against r²SCAN+rVV10": {"on_each_member's_sign": {"agree": 2, "disagree": 0}, "on_each_pair's_order": {"agree": 1, "disagree": 0}, "mean_difference": -0.01, "mean_absolute_difference_as_percent_of_the_mean_size": 2.2, "mean_absolute_difference_in_changes_between_members_as_percent_of_their_mean_size": 0.0}, "RPBE against r²SCAN+rVV10": {"on_each_member's_sign": {"agree": 2, "disagree": 0}, "on_each_pair's_order": {"agree": 1, "disagree": 0}, "mean_difference": -0.005, "mean_absolute_difference_as_percent_of_the_mean_size": 1.1, "mean_absolute_difference_in_changes_between_members_as_percent_of_their_mean_size": 11.1}, "TASK against r²SCAN+rVV10": {"on_each_member's_sign": {"agree": 2, "disagree": 0}, "on_each_pair's_order": {"agree": 0, "disagree": 0, "too_close_to_tell": 1}, "mean_difference": 0.09, "mean_absolute_difference_as_percent_of_the_mean_size": 20.2, "mean_absolute_difference_in_changes_between_members_as_percent_of_their_mean_size": 44.4}}}, {"quantity": "the top electrode's effective screening length, in Å", "methods_and_checks": ["Each is a shorted, periodic stack at 0 K, relaxed in r²SCAN+rVV10 in VASP from one domain, with interfaces that the learned potential PET-MAD proposed. The other methods are single points on that structure. The electrodes are strained onto the film, by amounts and in cells that can differ between members. An alloy is one ordered arrangement. A stack with an electrode of pure Fe, Co or Ni has collinear spin, and any other has no spin, even if it's magnetic. A barrier is the distance from the Fermi level to the film's band edge, extrapolated to its outermost cations along the straight line of the electrostatic potential at its middle's atoms, whose slope is the field. In a polar (001) fluorite that line is fitted with a tail from each face, which falls to 31% a plane, so its field is the one that the middle would have without the faces' distortions. The effective screening length is ε₀ times the barrier's change on switching, over the displacement field's. A cubic electrode on a perovskite starts from one registry in both polarities, and otherwise each polarity has its own lowest interfaces. A change in their bonding can outweigh the imperfect screening, and reverse the sign. The barriers' changes on switching also miss our mark. Eight are a mean of 0.7 eV (130%) from measured ones, which is worse than guessing no change. SrRuO₃'s screening length on BaTiO₃ is 2.1 and 3.4 times two measured ones. An electrode twice as thick moved two stacks' changes by 0.05 eV (14 and 10%). Faces of nearly the same energy can have very different barriers, and the search can miss a lower one. Between HfO₂, Hf₀.₅Zr₀.₅O₂ and ZrO₂ on one electrode, beyond the usual shift between those films, 30% of the barriers differed by over 0.25 eV (14% of their mean), and the worst by 2.5 eV, which can reverse the change on switching. So such a difference may come from the face that was found, and not from the film or electrode."], "members": [{"member": "ending in PbO", "r²SCAN+rVV10": 0.02}, {"member": "ending in TiO₂", "note": "It has doubts on a band edge that may pin a lower method.", "r²SCAN+rVV10": 0.025}]}, {"quantity": "the field along the polarisation, in MV/cm", "methods_and_checks": ["Each is a shorted, periodic stack at 0 K, relaxed in r²SCAN+rVV10 in VASP from one domain, with interfaces that the learned potential PET-MAD proposed. The other methods are single points on that structure. The electrodes are strained onto the film, by amounts and in cells that can differ between members. An alloy is one ordered arrangement. A stack with an electrode of pure Fe, Co or Ni has collinear spin, and any other has no spin, even if it's magnetic. A barrier is the distance from the Fermi level to the film's band edge, extrapolated to its outermost cations along the straight line of the electrostatic potential at its middle's atoms, whose slope is the field. In a polar (001) fluorite that line is fitted with a tail from each face, which falls to 31% a plane, so its field is the one that the middle would have without the faces' distortions. A cubic electrode on a perovskite starts from one registry in both polarities, and otherwise each polarity has its own lowest interfaces. A change in their bonding can outweigh the imperfect screening, and reverse the sign. The barriers' changes on switching also miss our mark. Eight are a mean of 0.7 eV (130%) from measured ones, which is worse than guessing no change. SrRuO₃'s screening length on BaTiO₃ is 2.1 and 3.4 times two measured ones. An electrode twice as thick moved two stacks' changes by 0.05 eV (14 and 10%). Faces of nearly the same energy can have very different barriers, and the search can miss a lower one. Between HfO₂, Hf₀.₅Zr₀.₅O₂ and ZrO₂ on one electrode, beyond the usual shift between those films, 30% of the barriers differed by over 0.25 eV (14% of their mean), and the worst by 2.5 eV, which can reverse the change on switching. So such a difference may come from the face that was found, and not from the film or electrode."], "members": [{"member": "ending in PbO", "r²SCAN+rVV10": -1.2, "PBEsol": -1.11, "LDA": -1.18, "RPBE": -1.2, "TASK": -1.53}, {"member": "ending in TiO₂", "note": "It has doubts on a band edge that may pin a lower method.", "r²SCAN+rVV10": -1.48, "PBEsol": -1.45, "LDA": -1.45, "RPBE": -1.46, "TASK": -1.7}], "agreement": {"margin": 0.3, "all methods": {"on_each_member's_sign": {"agree": 2, "disagree": 0}, "on_each_pair's_order": {"agree": 0, "disagree": 0, "too_close_to_tell": 1}}, "PBEsol against r²SCAN+rVV10": {"on_each_member's_sign": {"agree": 2, "disagree": 0}, "on_each_pair's_order": {"agree": 0, "disagree": 0, "too_close_to_tell": 1}, "mean_difference": 0.06, "mean_absolute_difference_as_percent_of_the_mean_size": 4.5, "mean_absolute_difference_in_changes_between_members_as_percent_of_their_mean_size": null}, "LDA against r²SCAN+rVV10": {"on_each_member's_sign": {"agree": 2, "disagree": 0}, "on_each_pair's_order": {"agree": 0, "disagree": 0, "too_close_to_tell": 1}, "mean_difference": 0.025, "mean_absolute_difference_as_percent_of_the_mean_size": 1.9, "mean_absolute_difference_in_changes_between_members_as_percent_of_their_mean_size": null}, "RPBE against r²SCAN+rVV10": {"on_each_member's_sign": {"agree": 2, "disagree": 0}, "on_each_pair's_order": {"agree": 0, "disagree": 0, "too_close_to_tell": 1}, "mean_difference": 0.01, "mean_absolute_difference_as_percent_of_the_mean_size": 0.7, "mean_absolute_difference_in_changes_between_members_as_percent_of_their_mean_size": null}, "TASK against r²SCAN+rVV10": {"on_each_member's_sign": {"agree": 2, "disagree": 0}, "on_each_pair's_order": {"agree": 0, "disagree": 0, "too_close_to_tell": 1}, "mean_difference": -0.275, "mean_absolute_difference_as_percent_of_the_mean_size": 20.5, "mean_absolute_difference_in_changes_between_members_as_percent_of_their_mean_size": null}}}]}